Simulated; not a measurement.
{"formula": "V6SiC4", "space_group": "Cmcm", "property": "electric field gradients and quadrupole couplings", "method": {"name": "r²SCAN", "program": "dft", "known_error": "In our tests on 74 crystals, 83 quadrupole couplings of various elements lay typically 10% from the measured ones, and within 25% four times in five, though small ones can be far off."}, "notes": ["The gradients are for atoms at rest. Vzz is the tensor's principal value of largest size. A coupling is the size of eQVzz/h, for the isotope's tabulated quadrupole moment Q (Stone, IAEA, INDC(NDS)-0833, 2021). A site's number counts its element's sites in the structure's order."], "caution": "Some of these results are doubtful; see the notes after them.", "values": {"sites": {"V1": {"Vzz_1e21_V_per_m2": -4.91, "asymmetry": 0.01, "Vzz_axis": "towards a neighbouring C", "isotope": "51V", "quadrupole_coupling_size_MHz": 6.17, "highest_NQR_line_MHz": 1.32}, "V2": {"Vzz_1e21_V_per_m2": -5.47, "asymmetry": 0.75, "Vzz_axis": "along c", "isotope": "51V", "quadrupole_coupling_size_MHz": 6.87, "highest_NQR_line_MHz": 1.38}, "V3": {"Vzz_1e21_V_per_m2": 1.71, "asymmetry": 0.98, "isotope": "51V", "quadrupole_coupling_size_MHz": 2.15, "highest_NQR_line_MHz": 0.414}, "V4": {"Vzz_1e21_V_per_m2": -2.91, "asymmetry": 0.4, "Vzz_axis": "towards a neighbouring C", "isotope": "51V", "quadrupole_coupling_size_MHz": 3.66, "highest_NQR_line_MHz": 0.772}, "Si": {"Vzz_1e21_V_per_m2": 1.08, "asymmetry": 0.9}, "C1": {"Vzz_1e21_V_per_m2": -0.27, "asymmetry": 0.51}, "C2": {"Vzz_1e21_V_per_m2": -1.04, "asymmetry": 0.11}}}, "structure": {"cell": {"a": 2.99, "b": 9.808, "c": 15.241}, "sites": [["V", "4a", 0, 0, 0], ["V", "4c", 0, 0.1413, 0.25], ["V", "8f", 0, 0.2786, 0.5804], ["V", "8f", 0, 0.4607, 0.1513], ["Si", "4c", 0, 0.8339, 0.25], ["C", "8f", 0, 0.0894, 0.1231], ["C", "8f", 0, 0.3613, 0.0402]], "relaxed_in": "r²SCAN", "starting_structure": "a calculated one from the Alexandria database"}, "ground_state": {"method": "r²SCAN", "program": "dft", "energy_above_hull_meV_per_atom": 43, "magnetic_order": "none"}, "notes_on_the_results": {"notes": ["By Löwdin's projections, V1's d orbitals hold 3.79 electrons, and dxy + dx²−y² − (dxz + dyz)/2 − dz² is −0.23, with z along the axis of Vzz; V2's d orbitals hold 3.99 electrons, and dxy + dx²−y² − (dxz + dyz)/2 − dz² is +0.10, with z along the axis of Vzz; V4's d orbitals hold 3.97 electrons, and dxy + dx²−y² − (dxz + dyz)/2 − dz² is −0.08, with z along the axis of Vzz. These counts move charge from anions to cations, so they compare only between sites with like neighbours, and to about 0.03 electron. A positive imbalance makes Vzz more positive, but uneven p orbitals, which aren't counted, often outweigh it.", "At Si, C1 and C2, a coarser mesh of k-points may change the gradient by up to a quarter, or by 0.04 × 10²¹ V/m² where it is small.", "Where the asymmetry is near 1, Vzz's sign and axis say little."]}, "run_times": {"this_property": ["r²SCAN single point with electric field gradients, 2 runs (22 atoms): 18 s (480 k-points) and 39 s (900 k-points) on 16 vCPUs (AMD EPYC).", "r²SCAN single point (22 atoms, 480 k-points): 23 s on 16 vCPUs (AMD EPYC).", "Together these used 21 vCPU-minutes."]}}